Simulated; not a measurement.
{"formula": "MgCr2O4", "space_group": "Cmcm", "property": "the elastic constants, and the bulk, shear and Young's moduli", "method": {"name": "small strains, starting from the crystal as relaxed in optB86b-vdW", "program": "VASP 6.6.1", "run_in": "optB86b-vdW", "as_run": ["VASP strained the relaxed crystal, in optB86b-vdW."], "in_general": "The cell is strained slightly along each independent direction, its atoms are relaxed, and the elastic constants are read from the stresses, in the ground state's own method and magnetic order. The moduli are Hill's means for a dense polycrystal at 0 K. They say how a perfect crystal gives at first, and nothing of when it yields or breaks. Our DFT code, VASP or ABINIT gives the forces and stresses, and our own scripts fit the constants to them. Outside our DFT code they also relax the atoms, and they correct VASP's stress for its cutoff."}, "notes": ["VASP strained the relaxed crystal, in optB86b-vdW."], "structure": {"cell": {"a": 2.807, "b": 9.554, "c": 9.708}, "sites": [["Mg", "4c", 0, 0.113, 0.25], ["Cr", "8f", 0, 0.3666, 0.0722], ["O", "4a", 0, 0, 0], ["O", "4c", 0, 0.4603, 0.25], ["O", "8f", 0, 0.2732, 0.6148]], "relaxed_in": "optB86b-vdW", "starting_structure": "a calculated one from the Materials Project"}, "values": {"bulk_modulus_in_GPa": 194, "shear_modulus_in_GPa": 101, "Young's_modulus_in_GPa": 257}, "notes_on_the_results": {"notes": ["Elastic constants in GPa (atoms relaxed under strains of about 1%, x along a and y in the plane of a and b, averaged over magnetic domains): C₁₁ = 348, C₁₂ = 117, C₁₃ = 74.6, C₂₂ = 362, C₂₃ = 145, C₃₃ = 370, C₄₄ = 120, C₅₅ = 48.5, C₆₆ = 123.", "A polycrystal, by Hill's mean: bulk modulus 194 GPa, shear modulus 101 GPa, Young's modulus 257 GPa, Poisson's ratio 0.28."]}, "run_times": {"this_calculation": ["The learned potential PET-OMat, finite-difference Hessian to precondition DFT's relaxation, 9 runs (28 atoms): 8 to 12 s each on 4 vCPUs (Intel Xeon), summing to 97 s.", "VASP, optB86b-vdW relaxation in a fixed cell for the elastic constants, 9 runs (28 atoms, 90 k-points, spin-polarised): from 13 min (3 steps) to 31 min (4 steps) on 32 vCPUs, summing to 3.2 h.", "Together these used 101 vCPU-hours."]}}